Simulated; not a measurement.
{"formula": "CsGe", "space_group": "I4_1/acd", "property": "relaxed structure and formation energy", "method": {"name": "r²SCAN", "program": "dft", "known_error": "On alloys and other crystals with few anions or none in our tests, it missed measured formation enthalpies by 0.05 eV per atom and volumes by 1.5% on average. Its competing phases and elements may have used any of our builds. Put on one zero, their energies agreed within 0.13 meV per atom in nine of ten, but about one magnetic run in fifty ended in another state."}, "notes": ["A learned potential took the relaxation's first steps, and DFT finished it. No distortion of lower symmetry was looked for, except any that an order of spins or orbitals brings, so the crystal may be unstable against one.", "The hull is built from a list of measured and predicted phases of these elements, in the same method. Most of those were relaxed by a learned potential and then loosely by DFT, which in a few left the potential's cell as it was.", "A label such as Cs1 counts that element's sites, in the structure's order.", "The formation energy is relative to bcc Cs and diamond Ge.", "A real form can lie above another if it is made at high pressure or temperature. DFT can also misrank two forms, as r²SCAN puts rutile above anatase, and hcp Co above bcc.", "The gap in r²SCAN is typically 20 to 30% too narrow, by our tests."], "structure": {"origin_choice": 2, "cell": {"a": 11.542, "c": 18.755}, "sites": [["Cs", "16e", 0.1422, 0, 0.25], ["Cs", "16f", 0.1199, 0.3699, 0.125], ["Ge", "32g", 0.0586, 0.1552, 0.4232]], "relaxed_in": "r²SCAN", "before_relaxation": {"source": "a calculated one from the Materials Project", "space_group": "I4_1/acd", "origin_choice": 2, "cell": {"a": 11.546, "c": 18.769}, "sites": [["Cs", "16e", 0.1418, 0, 0.25], ["Cs", "16f", 0.1199, 0.3699, 0.125], ["Ge", "32g", 0.0578, 0.1548, 0.4233]]}}, "values": {"formation_energy_eV_per_atom": -0.306, "energy_above_hull_meV_per_atom": 12, "cohesive_energy_eV_per_atom": 2.59, "band_gap_eV": 1.23, "gap_is_direct": false, "least_direct_gap_eV": 1.26, "density_g_per_cm3": 4.37, "volume_Å3_per_atom": 39.04, "magnetic_order": "none", "dimensions_of_bonding": 3, "is_polar": false, "nearest_neighbours_Å": {"Ge–Ge": 2.57, "Cs–Ge": 3.8}, "neighbours": {"Cs1": "8 Ge at 3.80 to 4.02 Å and 4 Cs (2 at 3.91 and 2 at 4.11 Å)", "Cs2": "6 Ge (2 at 3.83, 2 at 3.86 and 2 at 3.99 Å) and 5 Cs (3 at 3.91 and 2 at 4.11 Å)", "Ge": "3 Ge at 2.57 Å and 7 Cs at 3.80 to 4.02 Å"}, "lowest_mixture_of_other_formulas": [{"formula": "Cs4Ge9", "space_group": "I4mm", "share_of_atoms": 0.722, "formation_energy_eV_per_atom": -0.215, "structure_is_from": "our own calculations"}, {"formula": "Cs", "share_of_atoms": 0.278}], "energy_above_that_mixture_meV_per_atom": -151}, "measured": ["Measured on CsGe (cubic, P-43n): density 4.28 g/cm³.", "Measured on CsGe (P-43n): volume 39.77 Å³/atom (296 K, diffraction)."], "notes_on_the_results": {"notes": ["The crystal lies 12 meV per atom above another structure of this formula, a measured one (COD 8102919) in space group P-43n. That structure has a formation energy of −0.318 eV per atom and 41.2 Å³ per atom, and is listed with 64 atoms in its primitive cell. On its own mesh of k-points, that structure's gap is 1.7 eV in r²SCAN.", "The relaxed crystal is itself among the listed phases, one from the Materials Project, and the Materials Project or the COD lists a sample in its space group.", "No moments survive from a start with parallel spins.", "The band gap is indirect, from Γ to the zone-boundary point k = (0, 0, 1). The least direct gap lies at Γ. Here k is in the reciprocal axes of the conventional cell."]}, "run_times": {"relaxation_and_ground_state": ["The learned potential PET-MAD, first guess at the structure, which DFT may not use (32 atoms): 11 s on 4 vCPUs (AMD EPYC).", "r²SCAN single point (32 atoms, 2×2×2 k-mesh, spin-polarised): 20 s on 4 vCPUs (AMD EPYC).", "r²SCAN relaxation, 2 runs (32 atoms): 9 s (32 k-points, 2 steps) and 16 s (2×2×2 k-mesh, 5 steps) on 16 vCPUs (AMD EPYC).", "r²SCAN single point with band energies, 2 runs (32 atoms, 2×2×2 k-mesh): 23 s (bands at 20 k-points) and 31 s (bands at 32 k-points) on 16 vCPUs (Intel Xeon).", "Together these used 23 vCPU-minutes."]}}